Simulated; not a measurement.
{"formula": "SrIr2Sn2", "space_group": "I4/mmm", "property": "optical response and colour of a metal", "method": {"name": "r²SCAN", "program": "dft", "known_error": "In our tests on 21 metals, its reflectance near 633 nm missed the measured one by 4 percentage points in the median, but by 19 to 28 in copper, TiN and AuAl₂, and in an earlier test by 38 in VN."}, "notes": ["The spectrum is that of independent particles, without local fields or spin–orbit coupling. The free electrons' damping isn't calculated, but taken as 0.1 eV. The transitions between bands are smeared by 0.1 eV, and their lifetimes, which would smooth peaks and dips, are left out.", "A reflectance is a flat surface's at normal incidence, and the colour is that of its mirror reflection in daylight. They and ε are means over polarisations. The film is free-standing and has that mean ε, and the sunlight is AM1.5G. The sphere is far smaller than the wavelength, and a value for a range is a mean over photon energy. The dip is the lowest clear local minimum from 390 to 750 nm, and its place is only rough.", "The lowest plasmon is taken as the first energy at which ε₁ rises through zero with an ε₂ under 2, or under 5 if that zero is sharp. The strongest peak of energy loss can lie far higher. Over 8 eV ε₁ often grazes zero, so the plasmon can be many eV wide, and another zero could have counted. Its energy hasn't been tested against measurement."], "structure": {"cell": {"a": 4.428, "c": 11.51}, "sites": [["Sr", "2a", 0, 0, 0], ["Ir", "4d", 0, 0.5, 0.25], ["Sn", "4e", 0, 0, 0.3703]], "relaxed_in": "r²SCAN", "starting_structure": "a calculated one from the Open Quantum Materials Database"}, "values": {"unscreened_plasma_energy_of_free_electrons_eV": 3.84, "least_unscreened_plasma_energy_over_polarisations_eV": 3.29, "polarisation_of_plasmon_and_onset": "along c", "lowest_plasmon_eV": 12.48, "interband_onset_eV": null, "reflectance_percent": {"450 nm": 39, "550 nm": 41, "633 nm": 47, "650 nm": 47}, "permittivity_at_633_nm": {"ε1": 0.23, "ε2": 15}, "dip_in_reflectance": {"wavelength_nm": 480, "reflectance_percent": 39}, "interband_ε2": {"0.5 eV": 14, "0.75 eV": 21, "1 eV": 20, "1.25 eV": 20, "1.5 eV": 21, "2 eV": 14, "3 eV": 13, "5 eV": 6.2}, "colour_CIELAB": {"L*": 71, "a*": 2, "b*": 3, "C*": 3}, "sunlight_absorbed_by_an_opaque_piece_percent": 50, "daylight_through_a_10_nm_film_percent": 34, "width_of_hyperbolic_range_eV": 0.0, "absorption_of_a_small_sphere_in_water_um2_per_um3": {"400 to 700 nm": 16, "700 to 1350 nm": 7.4}, "mean_interband_ε2_from_800_to_2500_nm": 19}, "ground_state": {"method": "r²SCAN", "program": "dft", "energy_above_hull_meV_per_atom": 49, "magnetic_order": "none"}, "notes_on_the_results": {"notes": ["The free electrons' plasma energy is 3.84 eV (3.3 across c and 4.8 along c). The plasmon is given for light polarised along c, where the crystal conducts best. That polarisation's ε₁ first rises through zero at 1.80 eV, but with an ε₂ of 6.6 that is too damped to count as a plasmon. The lowest zero that is sharp, or has little loss, is the plasmon at 12.48 eV.", "Up to 8 eV, the mean ε₂ of the transitions between bands has a local peak of 21 at 0.9 eV. For light polarised along c, the ε₂ of the transitions between bands is already over 1 at 0.3 eV, the lowest energy that is looked at, so no onset is given. A clear window, in which it stays under 1 just above the plasmon, is looked for only where the plasmon lies under 5 eV.", "At 633 nm, by axis, ε is −0.52 + 20i across c and 1.7 + 7.0i along c. Depending on the polarisation, it reflects 54% across c and 32% along c, a contrast of 22 points.", "The absorption of a small sphere of it in water has no strong, clear peak between 0.5 and 5 eV, but rises to 61 μm² per μm³ by 5 eV. The sphere's plasmon needs ε₁ near −3.5 and a small ε₂.", "From 5.55 eV to 7.35 eV, ε₁ is negative for one polarisation and positive for another, and that is the widest of several such stretches. But to count as hyperbolic it has to be larger in size than ε₂ in both, and no such range is 0.05 eV wide. Within that stretch it comes nearest at 5.88 eV, where ε is 0.93 + 5.4i across c and −0.93 + 7.1i along c.", "The remaining notes are on the crystal's structure and ground state.", "The crystal lies 49 meV per atom above another structure of this formula, one from OQMD in space group P4/nmm."]}, "run_times": {"this_property": ["r²SCAN single point with independent-particle optics (5 atoms, 512 k-points, 85 bands, k·p interpolation between the k-points): 68 s on 4 vCPUs (Intel Xeon)."]}}